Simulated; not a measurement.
{"property": "XPS core-level shifts at a defect", "host": "germanium", "formula": "Ge", "space_group": "Fd-3m", "defect": "S on a site of Ge next to Sn on a site of Ge", "symbol": "S_Ge–Sn_Ge(+2)", "charge": 2, "series": ["Core-level shifts of S in germanium", "Core-level shifts of Sn in germanium", "Core-level shifts of the host's atoms around a guest on a site of Ge next to Sn on a site of Ge in germanium"], "method": "Every value is calculated by DFT, and not measured, in the plane-wave PAW program VASP 6.6.1. The cell has 216 sites, on the measured lattice (at 298 K, doi:10.1107/S0021889875010965), with one mean-value k-point, a cutoff of 410 eV, a finer grid for the density than usual and the PAW files Ge_GW, S_GW and Sn_d. The Ge that gets a hole has Ge_d_GW instead, whose d shell is in the valence, both with the hole and without, but not in the relaxation or the table of atoms. The start is the lowest state of this charge in an earlier search of many sites, shapes and spins, in r²SCAN and HSE06. Its relaxation is in the meta-GGA r²SCAN, as a closed shell. That state's bonds, charges and core levels are used to choose at most three atoms, within 5.5 Å of the defect. On that structure, r²SCAN, the screened hybrid HSE06 and the GGA PBEsol give each one's binding energy as the difference of two total energies (ΔSCF), without and with a whole core hole. Its electron leaves the cell, the valence electrons relax, and the atoms and the other core electrons are held. The hole has no spin, and there is no spin–orbit coupling. Such an energy holds a constant of the PAW file, so only its shift is given, from a reference in the same supercell. Our own code aligns each cell with the perfect one by its far atoms' core levels, and takes out the potential of a charged defect's images, as Kumagai and Oba's point charges (Phys. Rev. B 89, 195205) in the crystal's calculated static permittivity. Bader charges are from critic2, with the smooth valence density summed in the whole density's basins, so they can differ from all-electron ones. The warm-ups start from neutral atoms' density, which in a charged cell draws a harmless warning from VASP's mixer (BRMIX).", "definitions": "A positive shift is to a higher binding energy. It's that between two peaks of one sample, with one Fermi level, in the limit of few defects. A defect that moves the Fermi level also moves all the peaks together, which isn't counted. A charged defect's own potential is counted, with no screening by free carriers or by a nearby defect of the other sign. The initial-state part is from the Kohn–Sham core level in the ground state, and the screening part is the rest, which is negative where the electrons screen the hole better than at the reference. The final state is the one that an SCF with a closed shell reached, and there are no satellites, widths or intensities. Few atoms lie beside a dilute defect, so a shift doesn't show that its peak could be seen. A small v is a vacancy.", "lab_check": "This method missed its lab check, whose mark was a mean miss of 25%. On 36 shifts of a host's atom with one or two known bonds changed, r²SCAN's mean miss was 0.63 eV, or 56% of the measured shifts' mean size (59% in HSE06 and 52% in PBEsol). Of the 34 that were measured at 0.3 eV or more, it gave 33 the right sign and 1 almost no shift, but it gave the smaller shift of Si–H in silicon the wrong sign. All are lines of O, C, Si, Ge or As, so no metal's line was checked, and none was measured at a lone defect in a bulk crystal. They are of the same bond at a surface, at an interface or in a film, where its strain, screening and charge differ. Our shift was too large in 13 of the 14 where our defect was charged (mostly O–H), and too small in 15 of the 22 where it was neutral. On 6 shifts between two forms of a guest, mostly in heavily doped or implanted samples, r²SCAN's mean miss was 2.55 eV (89%), with every sign right. Most of that miss is from two shifts in SiO₂ between forms of opposite charge, which it made about 2.5 times too large.", "known_error": "In our tests in r²SCAN, a cell about twice as large moved 35 shifts at 16 charged defects by a mean 0.02 eV (1.5% of their mean size) and at most 0.08, and 12 shifts at 6 neutral ones by a mean 0.04 eV (6%) and at most 0.15, at a deep defect in silicon. A cutoff of 600 eV with harder PAW files for the light elements moved 20 shifts by a mean 0.01 eV (0.7%). Like atoms' core levels in the perfect cells differ by up to 0.04 eV, and mostly by under 0.01, so a shift of under 0.1 eV means little. Searching 61 defects again, with three times the random moves, found a lower state at 7 of their 183 stable charges (4%).", "notes": ["With one k-point, atoms that should be alike beside a deep defect in silicon can differ in their places and shifts, and the most shifted of them is the one given. This host's narrow gap probably gives it the same error.", "In our tests on a few gas molecules, the frozen core of this PAW file for S made S 2p shifts about 6% larger than all-electron ΔSCF's in PySCF."], "lines": [{"line": "S 2p", "atom": "S1", "which": "the defect's own S", "neighbours_in_r²SCAN": "3 Ge at 2.49 to 2.50 Å and 1 Sn at 2.65 Å", "Bader_charge_in_r²SCAN_e": -0.8, "against": "the line of S_Ge(0) in the same crystal", "note": "With the hole the lowest empty level lies only 0.10 eV in r²SCAN above the highest filled one, at this k-point, and the far atoms feel only part of the charge that they do of a hole in the perfect crystal (62% in r²SCAN and 73% in HSE06). So some charge may have fallen towards that hole, or another final state may lie close by, and this shift is less sure.", "shift_eV": {"r²SCAN": 1.12, "HSE06": 1.17}, "no_value": {"PBEsol": "With the core hole, a level was partly filled."}, "agreement_between_methods": "The two methods agree on the sign. They span 0.05 eV, or 4% of their mean size.", "parts_in_r²SCAN_eV": {"initial_state": 1.24, "screening": -0.12}, "alignment_and_images_included_in_r²SCAN_eV": 0.33, "reference_sites_in_r²SCAN": [{"neighbours": "3 Ge at 2.38 Å", "Bader_charge_e": -0.79}]}, {"line": "Sn 3d", "atom": "Sn2", "which": "the defect's own Sn", "neighbours_in_r²SCAN": "3 Ge at 2.59 Å and 1 S at 2.65 Å", "Bader_charge_in_r²SCAN_e": 0.52, "against": "the line of Sn_Ge(0) in the same crystal", "note": "With the hole the lowest empty level lies only 0.09 eV in r²SCAN above the highest filled one, at this k-point. So some charge may have fallen towards that hole, or another final state may lie close by, and this shift is less sure.", "shift_eV": {"r²SCAN": 1.02, "HSE06": 1.1}, "no_value": {"PBEsol": "With the core hole, the far atoms feel about half of the usual charge or less, by a rough test of ours. So unless a filled defect level is only polarised, the valence band may have given the defect much of an electron, leaving a hole spread over the cell, whose energy this cell can't give."}, "agreement_between_methods": "The two methods agree on the sign. They span 0.08 eV, or 8% of their mean size.", "parts_in_r²SCAN_eV": {"initial_state": 1.02, "screening": 0.0}, "alignment_and_images_included_in_r²SCAN_eV": 0.3, "reference_sites_in_r²SCAN": [{"neighbours": "4 Ge at 2.58 Å", "Bader_charge_e": 0.32}]}, {"line": "Ge 2p", "atom": "Ge5", "which": "the Ge whose bonds the defect changes most, or one of several such, which is on or near a site of its own, 2.5 Å from the nearest part of the defect", "neighbours_in_r²SCAN": "3 Ge at 2.45 to 2.46 Å and 1 S at 2.50 Å", "Bader_charge_in_r²SCAN_e": 0.22, "against": "the line of Ge in the perfect crystal", "note": "With the hole the lowest empty level lies only 0.06 eV in r²SCAN above the highest filled one, at this k-point, and the far atoms feel only part of the charge that they do of a hole in the perfect crystal (51% in r²SCAN). So some charge may have fallen towards that hole, or another final state may lie close by, and this shift is less sure.", "shift_eV": {"r²SCAN": 0.96, "HSE06": 1.12}, "no_value": {"PBEsol": "With the core hole, holes spilt into the valence band."}, "agreement_between_methods": "The two methods agree on the sign. They span 0.16 eV, or 15% of their mean size.", "parts_in_r²SCAN_eV": {"initial_state": 1.04, "screening": -0.08}, "alignment_and_images_included_in_r²SCAN_eV": 0.32, "reference_sites_in_r²SCAN": [{"neighbours": "4 Ge at 2.45 Å", "Bader_charge_e": 0.0}]}], "structure_in_r²SCAN": {"shape": "One S lies on a 4-fold site of Ge, with 3 Ge at 2.49 to 2.50 Å and 1 Sn at 2.65 Å. One Sn lies on a 4-fold site of Ge, with 3 Ge at 2.59 Å and 1 S at 2.65 Å. Those two atoms are 2.65 Å apart.", "largest_force_eV_per_Å": 0.02, "triplet_above_the_closed_shell_at_this_structure_and_k_point_eV": 0.49, "references": {"S_Ge(0)": "One S lies between the sites, with 3 Ge at 2.38 Å. A 4-fold site of Ge is empty, 1.08 Å from the S.", "Sn_Ge(0)": "One Sn lies on a 4-fold site of Ge, with 4 Ge at 2.58 Å."}, "primitive_cell_Å": ["0.0000 2.8289 -2.8289", "-2.8285 -2.8288 0.0000", "0.0000 2.8289 2.8289"], "supercell_matrix": [[3, 6, 3], [3, 0, 3], [3, 0, -3]], "nearest_image_Å": 17}, "run_times": ["r²SCAN relaxation in VASP, with core levels and a triplet's single point, 3 runs (216 atoms): 894 to 1,543 s each on 16 vCPUs (AMD EPYC).", "r²SCAN relaxation of the perfect cell in VASP, with core levels (216 atoms): 403 s on 16 vCPUs (AMD EPYC).", "r²SCAN single point in VASP, and its Bader charges in critic2, 4 runs (216 atoms): 734 to 931 s each on 16 vCPUs (AMD EPYC, Intel Xeon).", "r²SCAN single points without a core hole and with each, in VASP, from a semilocal warm-up, 5 runs (216 atoms): 935 to 2,183 s each on 16 vCPUs (AMD EPYC).", "HSE06 single point without a core hole, in VASP, from a semilocal warm-up, 6 runs (216 atoms): 1,335 to 2,228 s each on 16 vCPUs (AMD EPYC, Intel Xeon).", "HSE06 single point with a core hole, in VASP, from a semilocal warm-up, 6 runs (216 atoms): 1,590 to 2,545 s each on 16 vCPUs (AMD EPYC, Intel Xeon).", "PBEsol single points without a core hole and with each, in VASP, from a semilocal warm-up, 5 runs (216 atoms): 379 to 649 s each on 16 vCPUs (AMD EPYC).", "PBEsol single point without a core hole, in VASP, from a semilocal warm-up (216 atoms): 180 s on 16 vCPUs (AMD EPYC)."]}